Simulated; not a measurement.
{"formula": "LaScAs2", "space_group": "R-3m", "property": "optical response and colour of a metal", "method": {"name": "r²SCAN", "program": "dft", "known_error": "In our tests on 21 metals, its reflectance near 633 nm missed the measured one by 4 percentage points in the median, but by 19 to 28 in copper, TiN and AuAl₂, and in an earlier test by 38 in VN."}, "notes": ["The spectrum is that of independent particles, without local fields or spin–orbit coupling. The free electrons' damping isn't calculated, but taken as 0.1 eV. The transitions between bands are smeared by 0.1 eV, and their lifetimes, which would smooth peaks and dips, are left out.", "A reflectance is a flat surface's at normal incidence, and the colour is that of its mirror reflection in daylight. They and ε are means over polarisations. The film is free-standing and has that mean ε, and the sunlight is AM1.5G. The sphere is far smaller than the wavelength, and a value for a range is a mean over photon energy. The dip is the lowest clear local minimum from 390 to 750 nm, and its place is only rough.", "r²SCAN misplaces the f levels of La, so the transitions from or to them are unreliable.", "The lowest plasmon is taken as the first energy at which ε₁ rises through zero with an ε₂ under 2, or under 5 if that zero is sharp. The strongest peak of energy loss can lie far higher. Over 8 eV ε₁ often grazes zero, so the plasmon can be many eV wide, and another zero could have counted. Its energy hasn't been tested against measurement."], "values": {"unscreened_plasma_energy_of_free_electrons_eV": 1.53, "polarisation_of_plasmon_and_onset": "none, as they are those of the mean ε", "lowest_plasmon_eV": 15.47, "interband_onset_eV": null, "reflectance_percent": {"450 nm": 37, "550 nm": 38, "633 nm": 37, "650 nm": 37}, "permittivity_at_633_nm": {"ε1": 9.5, "ε2": 10}, "dip_in_reflectance": {"wavelength_nm": 440, "reflectance_percent": 37}, "interband_ε2": {"0.5 eV": 0.96, "0.75 eV": 5.6, "1 eV": 10, "1.25 eV": 13, "1.5 eV": 13, "2 eV": 10, "3 eV": 11, "5 eV": 8.6}, "colour_CIELAB": {"L*": 68, "a*": -1, "b*": 0, "C*": 1}, "sunlight_absorbed_by_an_opaque_piece_percent": 61, "daylight_through_a_10_nm_film_percent": 37, "width_of_hyperbolic_range_eV": 0.0, "absorption_of_a_small_sphere_in_water_um2_per_um3": {"400 to 700 nm": 11, "700 to 1350 nm": 4.3}, "mean_interband_ε2_from_800_to_2500_nm": 9.0}, "structure": {"cell": {"a": 4.142, "c": 20.149}, "sites": [["La", "3a", 0, 0, 0], ["Sc", "3b", 0, 0, 0.5], ["As", "6c", 0, 0, 0.2405]], "relaxed_in": "r²SCAN", "starting_structure": "a calculated one from the Alexandria database"}, "ground_state": {"method": "r²SCAN", "program": "dft", "energy_above_hull_meV_per_atom": 56, "magnetic_order": "none"}, "notes_on_the_results": {"notes": ["The free electrons' plasma energy is 1.53 eV (1.5 across c and 1.6 along c). The mean ε₁ first rises through zero at 0.36 eV, but with an ε₂ of 6.6 that is too damped to count as a plasmon. The lowest zero that is sharp, or has little loss, is the plasmon at 15.47 eV.", "Up to 8 eV, the mean ε₂ of the transitions between bands has local peaks of 13 at 1.4 eV and 12 at 3.2 eV. It is already over 1 at 0.3 eV, the lowest energy that is looked at, so no onset is given. A clear window, in which it stays under 1 just above the plasmon, is looked for only where the plasmon lies under 5 eV.", "The absorption of a small sphere of it in water has no strong, clear peak between 0.5 and 5 eV, but rises to 50 μm² per μm³ by 5 eV. The sphere's plasmon needs ε₁ near −3.5 and a small ε₂.", "From 4.89 eV to 5.87 eV, ε₁ is negative for one polarisation and positive for another. But to count as hyperbolic it has to be larger in size than ε₂ in both, and no such range is 0.05 eV wide. Within that stretch it comes nearest at 5.57 eV, where ε is −0.87 + 7.6i across c and 1.2 + 9.6i along c."]}, "run_times": {"this_property": ["r²SCAN single point with independent-particle optics (4 atoms, 784 k-points, 73 bands, k·p interpolation between the k-points): 49 s on 4 vCPUs (AMD EPYC)."]}}